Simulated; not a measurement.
{"material": "amorphous SiO₂/largely crystalline HfO₂ with an oxide layer of 75% Be and 25% Y", "family": "dipole layers between amorphous silica and largely crystalline hafnia", "design": {"dopant": "Be", "codopant": "Y", "share": 25}, "added_cations_1e14_per_cm2": {"Be": 5.44, "Y": 1.81}, "method": "Learned potentials made this structure. NEP89 quenched the two films, and PET-MAD relaxed them, and then, with every mass set to 25 u, melted the middle of the stack at 5000 K, held it at 3200 K for 4.5 ps, cooled it to 1400 K in 9 ps and then to 100 K, and relaxed it. r²SCAN at 500 eV (PAW, Γ point, dipole correction) then relaxed it for up to 12 steps, towards 0.12 eV/Å. Atoms tagged 0 stayed where the potentials put them, and those tagged 2 moved as one body. The undoped stacks' and crystalline oxides' values were calculated beforehand in the DFT code, with the same PAW files. A threshold shift is the vacuum step of a blank, which is the same stack with a layer of HfO₂, less this stack's.", "check_against_measurements": "This method missed its check: for six elements, differences between mean shifts were 0.32 V off, where 0.25 was allowed and predicting no change gives 0.44. That supports a large change's direction, and not its size. The other quantities are unchecked. No measured shift was compared for Be. Measured with Y alone, in other stacks: −0.14 V for 0.1 nm of its oxide, and −0.22 V for 0.7 nm (Zheng et al., IEEE Transactions on Electron Devices, 2022).", "limits": "There is no silicon channel, gate metal or fixed charge, and the layer was put at the interface by hand. The potentials have no explicit long-range electrostatics. PET-MAD's energies favour large dipoles more than r²SCAN's do, so it probably exaggerates differences between layers. The slab's free faces can set its gap. The melt's height is fixed by an assumed volume for each oxide, which the added thickness mostly repeats.", "note": "This is one small glass. Its step scatters from glass to glass by 0.6 to 1.2 V, depending on the layer, so only the mean of many is a prediction. A state's shares are as the DFT code divides it among the atoms, and another division would give other shares.", "zero_of_the_shifts": "The blank only adds HfO₂ to HfO₂, which should shift nothing, yet its vacuum step lies 0.26 ± 0.05 V from that of the stack with no layer, for an unknown cause. So the zero of these shifts is unsure by about that much, and those from the blank were mostly more negative than the measured ones. This layer's mean shift is negative from the blank and positive from the stack with no layer, so the calculation doesn't show which way it moves a threshold.", "threshold_shift_of_all_cells_V": {"mean": -0.084, "standard_error": 0.073, "cells": 128, "mean_from_the_stack_with_no_layer": 0.18}, "r2SCAN": {"vacuum_step_hafnia_less_silica_eV": -1.809, "slab_gap_eV": 3.902, "highest_filled_state_shares": {"O": 0.94, "Si": 0.01, "Hf": 0.03, "Be": 0.0, "Y": 0.02}, "lowest_empty_state_shares": {"O": 0.4, "Si": 0.0, "Hf": 0.59, "Be": 0.0, "Y": 0.0}, "threshold_shift_V": -0.135, "largest_force_left_eV_per_angstrom": 0.158, "dopants": {"Be": {"effective_coordination_number": 3.47, "oxygen_bond_angstrom": 1.614, "share_of_its_oxygens_on_Si": 0.4, "share_of_its_oxygens_on_Hf": 0.7}, "Y": {"effective_coordination_number": 4.6, "oxygen_bond_angstrom": 2.245, "share_of_its_oxygens_on_Si": 0.3, "share_of_its_oxygens_on_Hf": 0.9}}, "Si_O_Si_bridges": 42, "oxygens_on_one_Si": 12, "O_O_bonds": 0}, "structure_from_the_learned_potentials": {"cell_angstrom": [10.5, 10.5, 28.0], "elements": "O O O O O Si Si O Si Si Si Si O O O O O O Si O O O Si O Si Si O Si Si O O O O O O Si O O O O Si O O O O Si Si Si O O O Si Si Si O O O O O O O Si O O O Si O O Si Si O O Hf Hf O Hf Hf O Hf O O O O O Hf O O O O Hf O O Hf Hf Hf Hf Hf O Hf O O Hf Hf O O O O O O O O Hf O O Hf O Hf O O O O O Hf O O Hf O O O O O Hf O O O O Hf O Hf O O O Hf O O O Be O Be O O Y O Be O Be O Be O Y Be", "tags": "11100010101011010011110001001100010111001110101101010011110111000111000021212112221112111112212111112221211122222222222121111112212221112112122211111111111111111", "positions_angstrom": [[7.554, 0.469, 10.005], [1.359, 8.139, 9.973], [7.303, 10.391, 12.592], [3.056, 2.138, 5.334], [9.836, 2.84, 7.627], [6.588, 8.017, 8.583], [10.497, 8.177, 10.83], [6.633, 6.939, 7.379], [2.862, 8.239, 9.423], [5.746, 5.693, 6.891], [7.517, 3.778, 10.675], [9.728, 3.36, 6.072], [9.648, 9.487, 10.408], [3.926, 2.249, 13.352], [7.892, 8.933, 8.429], [2.751, 0.779, 11.41], [4.562, 0.267, 6.501], [6.863, 2.815, 7.567], [6.854, 6.704, 11.434], [2.449, 3.27, 10.988], [7.754, 2.478, 11.655], [6.474, 7.22, 9.961], [1.737, 2.535, 6.168], [1.404, 1.349, 7.244], [3.181, 6.99, 6.747], [10.168, 5.378, 9.971], [0.522, 5.616, 8.576], [4.098, 9.515, 7.368], [9.548, 0.478, 15.214], [4.534, 10.255, 13.27], [2.936, 9.624, 8.519], [5.341, 8.984, 8.257], [10.031, 4.957, 6.197], [0.545, 2.011, 12.315], [1.696, 6.51, 6.346], [1.556, 1.884, 11.099], [3.84, 8.139, 10.716], [3.343, 7.75, 13.349], [3.284, 7.019, 8.381], [5.412, 4.876, 8.253], [4.09, 1.029, 12.315], [0.707, 1.634, 9.713], [7.135, 5.111, 11.516], [1.871, 3.975, 6.936], [3.192, 5.755, 11.535], [6.883, 3.196, 5.972], [0.735, 8.809, 13.922], [2.097, 4.606, 11.833], [3.531, 8.483, 6.245], [2.006, 4.421, 13.47], [0.426, 2.668, 5.212], [3.905, 7.135, 12.006], [5.512, 3.273, 8.367], [0.095, 1.511, 8.199], [9.652, 6.871, 10.345], [7.953, 7.637, 12.096], [0.63, 5.04, 11.248], [0.392, 8.262, 12.423], [6.562, 4.777, 5.842], [5.407, 1.199, 11.38], [9.84, 9.562, 14.429], [8.66, 10.065, 9.256], [9.449, 0.382, 8.101], [4.343, 6.039, 6.167], [8.344, 2.953, 5.364], [7.016, 1.022, 11.42], [6.18, 3.225, 9.869], [5.501, 6.841, 12.376], [0.892, 5.282, 7.037], [4.426, 1.811, 6.125], [4.299, 2.592, 7.548], [5.72, 2.302, 5.277], [7.243, 1.872, 22.358], [0.145, 10.399, 18.31], [1.99, 0.729, 22.778], [0.925, 3.62, 17.693], [3.742, 1.879, 22.358], [4.786, 4.712, 14.604], [6.928, 6.485, 18.958], [1.987, 5.982, 22.786], [0.239, 3.132, 20.779], [8.99, 8.422, 22.727], [0.72, 6.016, 17.13], [8.9, 5.989, 19.104], [3.109, 0.69, 17.805], [5.494, 0.728, 22.781], [4.697, 9.0, 15.334], [1.316, 1.744, 18.105], [1.522, 10.014, 16.625], [6.244, 10.225, 14.534], [8.807, 10.311, 19.158], [0.237, 5.657, 20.971], [3.737, 7.132, 22.355], [0.28, 6.698, 18.973], [8.99, 9.79, 21.249], [7.074, 0.649, 18.25], [3.824, 5.473, 18.249], [4.95, 7.246, 18.89], [8.27, 3.26, 15.712], [3.103, 1.363, 15.873], [8.987, 5.98, 22.788], [0.239, 1.875, 22.358], [5.491, 9.793, 21.253], [4.94, 1.452, 18.254], [5.489, 5.984, 22.785], [1.938, 10.127, 19.243], [0.133, 8.383, 17.956], [3.657, 6.704, 16.645], [7.242, 0.407, 20.96], [5.489, 3.17, 22.733], [8.99, 3.167, 22.741], [1.989, 9.796, 21.249], [1.986, 8.423, 22.721], [0.239, 8.383, 20.768], [7.24, 7.129, 22.358], [0.239, 0.41, 20.963], [8.989, 4.539, 21.266], [7.249, 3.13, 20.779], [5.486, 8.425, 22.727], [7.099, 8.55, 14.295], [3.74, 8.384, 20.769], [9.362, 0.492, 16.823], [3.46, 3.394, 14.911], [1.982, 4.671, 19.086], [5.712, 4.892, 19.065], [5.403, 8.604, 17.219], [9.781, 3.547, 14.296], [7.244, 8.379, 20.771], [3.739, 5.656, 20.972], [1.753, 3.905, 15.96], [3.743, 0.41, 20.965], [5.49, 4.544, 21.263], [1.991, 3.17, 22.733], [6.639, 10.173, 16.577], [3.568, 9.126, 17.835], [9.575, 3.688, 17.13], [0.238, 7.131, 22.355], [0.428, 1.322, 14.884], [1.961, 7.933, 16.831], [8.988, 0.724, 22.779], [6.723, 7.057, 17.04], [7.242, 5.656, 20.971], [1.987, 4.543, 21.262], [3.741, 3.132, 20.776], [7.647, 4.99, 15.213], [4.216, 3.792, 17.128], [7.731, 8.863, 12.904], [2.351, 7.171, 18.853], [0.13, 2.39, 13.7], [5.937, 9.665, 18.97], [8.139, 1.216, 14.766], [6.07, 6.341, 14.796], [2.037, 9.795, 14.151], [3.598, 8.086, 19.223], [8.91, 4.302, 9.914], [1.832, 0.469, 15.309], [0.976, 7.548, 14.959], [5.367, 2.805, 17.574], [6.895, 2.508, 17.168], [0.454, 5.278, 14.892], [3.59, 9.141, 13.998]]}, "structure_after_r2SCAN": {"cell_angstrom": [10.5, 10.5, 28.0], "elements": "O O O O O Si Si O Si Si Si Si O O O O O O Si O O O Si O Si Si O Si Si O O O O O O Si O O O O Si O O O O Si Si Si O O O Si Si Si O O O O O O O Si O O O Si O O Si Si O O Hf Hf O Hf Hf O Hf O O O O O Hf O O O O Hf O O Hf Hf Hf Hf Hf O Hf O O Hf Hf O O O O O O O O Hf O O Hf O Hf O O O O O Hf O O Hf O O O O O Hf O O O O Hf O Hf O O O Hf O O O Be O Be O O Y O Be O Be O Be O Y Be", "tags": "11100010101011010011110001001100010111001110101101010011110111000111000021212112221112111112212111112221211122222222222121111112212221112112122211111111111111111", "positions_angstrom": [[7.42, 0.508, 9.946], [1.211, 8.13, 9.762], [7.024, 10.304, 12.485], [3.056, 2.138, 5.334], [9.836, 2.84, 7.627], [6.588, 8.017, 8.583], [10.347, 8.161, 10.615], [6.633, 6.939, 7.379], [2.764, 8.24, 9.366], [5.746, 5.693, 6.891], [7.419, 3.763, 10.688], [9.728, 3.36, 6.072], [9.542, 9.538, 10.395], [3.7, 2.272, 13.354], [7.892, 8.933, 8.429], [2.538, 0.862, 11.373], [4.562, 0.267, 6.501], [6.863, 2.815, 7.567], [6.762, 6.709, 11.462], [2.244, 3.362, 10.927], [7.619, 2.44, 11.655], [6.456, 7.263, 9.986], [1.737, 2.535, 6.168], [1.404, 1.349, 7.244], [3.181, 6.99, 6.747], [10.01, 5.402, 9.868], [0.522, 5.616, 8.576], [4.098, 9.515, 7.368], [8.964, 0.346, 14.847], [4.173, 10.238, 13.17], [2.936, 9.624, 8.519], [5.341, 8.984, 8.257], [10.031, 4.957, 6.197], [0.345, 2.168, 12.288], [1.696, 6.51, 6.346], [1.373, 1.981, 11.099], [3.682, 8.211, 10.693], [3.09, 7.688, 13.248], [3.284, 7.019, 8.381], [5.412, 4.876, 8.253], [3.869, 1.083, 12.279], [0.58, 1.663, 9.722], [7.037, 5.105, 11.521], [1.871, 3.975, 6.936], [3.029, 5.79, 11.372], [6.883, 3.196, 5.972], [0.292, 8.765, 13.64], [1.888, 4.713, 11.731], [3.531, 8.483, 6.245], [1.722, 4.572, 13.349], [0.426, 2.668, 5.212], [3.728, 7.144, 11.914], [5.512, 3.273, 8.367], [0.095, 1.511, 8.199], [9.436, 6.907, 10.112], [7.848, 7.558, 12.251], [0.407, 5.161, 11.207], [0.256, 8.092, 12.185], [6.562, 4.777, 5.842], [5.218, 1.248, 11.38], [9.288, 9.548, 13.798], [8.574, 10.128, 9.232], [9.449, 0.382, 8.101], [4.343, 6.039, 6.167], [8.344, 2.953, 5.364], [6.828, 0.998, 11.38], [6.093, 3.203, 9.882], [5.32, 6.832, 12.29], [0.892, 5.282, 7.037], [4.426, 1.811, 6.125], [4.299, 2.592, 7.548], [5.72, 2.302, 5.277], [6.341, 1.865, 22.059], [-0.684, 10.322, 17.999], [1.088, 0.721, 22.479], [0.147, 3.516, 17.324], [2.84, 1.872, 22.059], [4.372, 4.738, 14.625], [6.097, 6.264, 18.627], [1.085, 5.975, 22.487], [-0.662, 3.125, 20.48], [8.088, 8.415, 22.428], [-0.273, 5.739, 16.802], [8.043, 5.755, 18.836], [2.35, 0.658, 17.639], [4.593, 0.721, 22.482], [4.261, 8.89, 15.167], [0.559, 1.656, 17.881], [0.858, 9.992, 16.379], [5.853, 10.196, 14.42], [7.957, 10.476, 18.832], [-0.664, 5.65, 20.672], [2.836, 7.125, 22.057], [-0.566, 6.504, 18.594], [8.089, 9.782, 20.95], [6.121, 0.863, 18.206], [2.91, 5.477, 18.004], [4.159, 7.176, 18.622], [7.556, 3.249, 15.484], [2.457, 1.317, 15.729], [8.086, 5.973, 22.49], [-0.662, 1.868, 22.06], [4.59, 9.786, 20.954], [4.116, 1.617, 18.174], [4.588, 5.977, 22.486], [1.103, 9.96, 18.937], [-0.646, 8.25, 17.672], [2.648, 6.532, 16.374], [6.341, 0.4, 20.662], [4.588, 3.163, 22.434], [8.089, 3.16, 22.442], [1.087, 9.789, 20.95], [1.085, 8.416, 22.422], [-0.663, 8.376, 20.47], [6.339, 7.122, 22.059], [-0.663, 0.403, 20.664], [8.088, 4.532, 20.967], [6.348, 3.123, 20.481], [4.584, 8.417, 22.428], [6.814, 8.585, 14.324], [2.839, 8.377, 20.47], [8.767, -0.094, 16.343], [2.939, 3.475, 14.781], [1.036, 4.656, 18.789], [4.837, 4.73, 18.734], [4.771, 8.692, 17.082], [9.166, 3.499, 14.112], [6.343, 8.372, 20.472], [2.837, 5.649, 20.674], [1.001, 3.764, 15.604], [2.842, 0.403, 20.666], [4.588, 4.537, 20.964], [1.09, 3.162, 22.434], [5.916, 10.333, 16.509], [2.846, 9.05, 17.544], [8.768, 3.227, 16.993], [-0.664, 7.124, 22.056], [-0.181, 1.224, 14.654], [1.196, 7.976, 16.631], [8.087, 0.716, 22.48], [6.022, 7.109, 16.835], [6.34, 5.649, 20.673], [1.085, 4.536, 20.963], [2.84, 3.125, 20.477], [7.242, 5.102, 15.131], [3.306, 3.778, 16.918], [7.732, 8.879, 13.03], [1.51, 7.117, 18.588], [-0.393, 2.386, 13.577], [4.988, 9.792, 18.814], [7.552, 1.175, 14.58], [5.638, 6.423, 14.646], [1.574, 9.735, 13.961], [2.781, 8.046, 18.932], [8.781, 4.292, 9.866], [1.26, 0.427, 15.104], [0.312, 7.568, 14.753], [4.547, 2.957, 17.45], [6.041, 2.611, 16.922], [-0.151, 5.283, 14.529], [3.203, 9.104, 13.868]]}, "run_times": ["melt and quench of 2 cells with the learned potential PET-MAD, 64 runs (161 atoms): 2,073 to 7,025 s each on 4 vCPUs (AMD EPYC, Intel Xeon).", "r²SCAN relaxation, 128 runs (161 atoms): 112 to 794 s each on 16 vCPUs (AMD EPYC, Intel Xeon).", "HSE06 single point, 4 runs (161 atoms): 350 to 705 s each on 16 vCPUs (AMD EPYC, Intel Xeon)."]}